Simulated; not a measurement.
{"material": "amorphous SiO₂/largely crystalline HfO₂ with an oxide layer of Pa, at 3.6×10¹⁴ cations/cm²", "family": "thinner and thicker dipole layers between amorphous silica and largely crystalline hafnia", "design": {"dopant": "Pa", "codopant": null, "share": 50, "cations": 4}, "added_cations_1e14_per_cm2": {"Pa": 3.63}, "method": "Learned potentials made this structure. NEP89 quenched the two films, and PET-MAD relaxed them, and then, with every mass set to 25 u, melted the middle of the stack at 5000 K, held it at 3200 K for 4.5 ps, cooled it to 1400 K in 9 ps and then to 100 K, and relaxed it. r²SCAN at 500 eV (PAW, Γ point, dipole correction) then relaxed it for up to 12 steps, towards 0.12 eV/Å. Atoms tagged 0 stayed where the potentials put them, and those tagged 2 moved as one body. The undoped stacks' and crystalline oxides' values were calculated beforehand in the DFT code, with the same PAW files. A threshold shift is the vacuum step of a blank, which is the same stack with a layer of HfO₂, less this stack's. The blank's layer has as many cations as this one. What HSE06 adds to the blank is taken from a blank with eight. No cell was tested for whether bonds still join the silica to the hafnia.", "check_against_measurements": "At this dose the method failed its check. With La, Al and Y, mean shifts from the blank were 0.165 V off, where predicting no shift gives 0.166, though the three came out in the measured order. From the stack with no layer, which wasn't the check's zero, they were 0.05 V off. The measured values were interpolated or scaled from other doses, and the other elements and quantities are unchecked at this one. No measured shift was compared for Pa.", "limits": "There is no silicon channel, gate metal or fixed charge, and the layer was put at the interface by hand. The potentials have no explicit long-range electrostatics. PET-MAD's energies favour large dipoles more than r²SCAN's do, so it probably exaggerates differences between layers. The slab's free faces can set its gap. The melt's height is fixed by an assumed volume for each oxide, which the added thickness mostly repeats.", "note": "This is one small glass. Its step scatters from glass to glass by 0.6 to 1.2 V, depending on the layer, so only the mean of many is a prediction. A state's shares are as the DFT code divides it among the atoms, and another division would give other shares.", "zero_of_the_shifts": "The blank only adds HfO₂ to HfO₂, which should shift nothing, yet its vacuum step lies 0.21 ± 0.05 V from that of the stack with no layer, for an unknown cause. So the zero of these shifts is unsure by about that much, and those from the blank were mostly more negative than the measured ones.", "threshold_shift_of_all_cells_V": {"mean": -0.233, "standard_error": 0.067, "cells": 126, "mean_from_the_stack_with_no_layer": -0.027}, "r2SCAN": {"vacuum_step_hafnia_less_silica_eV": -1.73, "slab_gap_eV": 3.336, "highest_filled_state_shares": {"Si": 0.01, "O": 0.89, "Hf": 0.02, "Pa": 0.09}, "lowest_empty_state_shares": {"Si": 0.0, "O": 0.1, "Hf": 0.0, "Pa": 0.9}, "threshold_shift_V": 0.143, "largest_force_left_eV_per_angstrom": 0.235, "dopants": {"Pa": {"effective_coordination_number": 5.03, "oxygen_bond_angstrom": 2.156, "share_of_its_oxygens_on_Si": 0.45, "share_of_its_oxygens_on_Hf": 0.45}}, "Si_O_Si_bridges": 43, "oxygens_on_one_Si": 10, "O_O_bonds": 0}, "structure_from_the_learned_potentials": {"cell_angstrom": [10.5, 10.5, 28.0], "elements": "Si Si Si Si O Si O O O O O O O O Si O Si O O O O Si Si O Si O Si Si O Si O Si O O Si O O Si Si O Si O O O Si O Si O O O O O O O O Si O O O Si O O O O O O Si O O O Si O O O O Hf Hf Hf O O Hf O Hf O Hf O O Hf O O Hf Hf O O Hf Hf O O Hf Hf O O O O Hf O O Hf O Hf O O Hf O O O O O O O Hf O O O O Hf Hf O O O O O Hf Hf O O O O O O O O Hf Hf O O O O Pa O O Pa O O Pa Pa O O", "tags": "10110101010010101001100110010000001010010001110011011111001011010101111012222222211112211112212111111122111221212121221211121121221112221212222211111111111111", "positions_angstrom": [[4.981, 9.656, 11.904], [0.029, 0.477, 6.236], [4.454, 2.024, 11.652], [2.141, 2.274, 9.961], [0.359, 4.674, 5.596], [10.214, 3.633, 10.813], [9.82, 3.483, 7.618], [8.368, 0.149, 12.602], [0.684, 6.24, 7.806], [6.491, 9.138, 11.571], [0.181, 1.954, 5.584], [3.672, 9.9, 7.888], [0.025, 7.414, 10.035], [10.15, 7.222, 5.607], [4.476, 3.858, 9.516], [7.643, 7.976, 5.685], [10.341, 6.078, 9.169], [6.54, 6.491, 7.483], [8.519, 3.264, 5.316], [4.24, 9.891, 10.469], [9.306, 5.816, 13.669], [5.299, 6.483, 8.495], [2.772, 0.63, 7.286], [7.255, 1.992, 14.159], [8.091, 9.431, 11.565], [7.267, 3.893, 7.538], [9.726, 9.904, 8.756], [8.414, 0.824, 14.083], [4.418, 3.445, 7.987], [9.18, 8.419, 6.112], [9.658, 9.838, 5.436], [4.358, 3.107, 6.416], [4.987, 6.878, 5.404], [2.139, 1.494, 8.514], [0.188, 4.952, 13.642], [1.559, 10.446, 6.444], [3.759, 7.248, 15.045], [0.732, 6.16, 6.176], [6.57, 6.749, 5.895], [5.172, 7.971, 9.083], [3.713, 6.039, 6.067], [9.44, 8.628, 7.731], [3.912, 6.239, 7.671], [5.216, 2.67, 10.35], [3.898, 8.969, 9.208], [2.223, 3.121, 16.985], [8.556, 4.02, 8.493], [9.779, 0.637, 7.68], [1.563, 9.946, 14.977], [4.576, 3.24, 12.724], [2.232, 6.563, 5.674], [0.602, 2.348, 10.404], [5.26, 5.293, 9.626], [8.748, 8.086, 12.226], [8.76, 3.387, 10.017], [8.956, 7.408, 13.715], [7.074, 5.351, 5.245], [8.817, 5.601, 8.816], [10.377, 3.86, 12.42], [9.993, 3.36, 6.007], [0.41, 4.916, 10.123], [8.049, 10.362, 15.34], [3.708, 4.437, 5.719], [0.671, 9.825, 9.479], [3.584, 1.677, 6.328], [0.546, 4.124, 15.033], [7.146, 3.866, 5.913], [2.889, 3.749, 9.896], [2.578, 8.091, 9.553], [8.651, 9.816, 10.033], [1.191, 8.506, 10.285], [5.812, 2.971, 5.683], [9.289, 3.247, 17.078], [0.646, 6.681, 22.702], [7.65, 6.68, 22.695], [4.149, 0.062, 21.225], [5.898, 2.726, 22.325], [7.649, 0.064, 21.226], [5.899, 4.197, 20.933], [9.401, 6.725, 20.74], [9.398, 2.726, 22.332], [5.761, 8.351, 16.851], [4.119, 9.601, 17.502], [7.606, 2.883, 18.887], [0.751, 9.623, 17.356], [5.9, 6.724, 20.74], [9.4, 4.197, 20.941], [0.525, 4.44, 17.281], [1.398, 8.746, 11.861], [4.135, 5.593, 19.042], [7.49, 9.566, 17.059], [7.649, 5.312, 21.222], [7.645, 3.874, 22.753], [0.6, 5.629, 19.05], [0.649, 5.314, 21.228], [3.94, 4.394, 17.333], [0.657, 8.153, 18.876], [7.545, 8.115, 18.707], [7.656, 4.372, 17.5], [2.335, 1.807, 18.654], [2.299, 5.646, 17.15], [4.135, 2.846, 18.696], [2.396, 1.477, 20.743], [2.398, 9.45, 20.941], [9.469, 1.774, 18.536], [0.61, 2.964, 18.854], [3.26, 1.826, 14.727], [0.647, 0.064, 21.228], [5.901, 1.474, 20.742], [5.864, 7.012, 18.63], [2.395, 6.728, 20.744], [4.163, 8.697, 12.905], [4.149, 5.312, 21.224], [6.578, 4.806, 14.422], [4.15, 6.679, 22.698], [4.167, 8.141, 18.916], [9.398, 9.448, 20.936], [4.15, 3.871, 22.751], [4.195, 0.331, 19.128], [5.9, 9.446, 20.936], [5.901, 1.731, 18.551], [7.774, 0.36, 18.701], [7.577, 5.593, 19.104], [0.648, 1.431, 22.703], [10.404, 0.945, 16.831], [9.378, 7.141, 18.611], [2.399, 2.726, 22.328], [0.659, 0.331, 19.103], [7.647, 9.122, 22.753], [0.646, 9.124, 22.754], [2.426, 8.432, 17.104], [5.896, 5.695, 17.057], [2.35, 7.007, 18.64], [2.398, 7.976, 22.329], [4.149, 9.121, 22.752], [0.649, 3.874, 22.755], [1.418, 6.033, 13.386], [7.649, 1.431, 22.702], [5.723, 0.393, 17.037], [4.148, 1.429, 22.697], [2.399, 4.198, 20.939], [9.398, 1.477, 20.746], [5.899, 7.974, 22.325], [9.398, 7.975, 22.326], [10.31, 8.074, 14.347], [9.299, 5.762, 17.136], [4.195, 4.524, 15.331], [9.414, 8.747, 17.177], [1.316, 1.639, 15.109], [9.942, 1.414, 14.2], [5.126, 0.74, 12.397], [5.579, 6.528, 14.854], [2.935, 1.607, 11.225], [5.971, 3.14, 16.897], [5.415, 2.899, 14.607], [1.923, 8.099, 13.816], [7.52, 7.516, 14.536], [2.533, 0.467, 17.169]]}, "structure_after_r2SCAN": {"cell_angstrom": [10.5, 10.5, 28.0], "elements": "Si Si Si Si O Si O O O O O O O O Si O Si O O O O Si Si O Si O Si Si O Si O Si O O Si O O Si Si O Si O O O Si O Si O O O O O O O O Si O O O Si O O O O O O Si O O O Si O O O O Hf Hf Hf O O Hf O Hf O Hf O O Hf O O Hf Hf O O Hf Hf O O Hf Hf O O O O Hf O O Hf O Hf O O Hf O O O O O O O Hf O O O O Hf Hf O O O O O Hf Hf O O O O O O O O Hf Hf O O O O Pa O O Pa O O Pa Pa O O", "tags": "10110101010010101001100110010000001010010001110011011111001011010101111012222222211112211112212111111122111221212121221211121121221112221212222211111111111111", "positions_angstrom": [[5.109, 9.717, 11.838], [0.029, 0.477, 6.236], [4.426, 1.993, 11.498], [2.118, 2.28, 9.94], [0.359, 4.674, 5.596], [10.169, 3.656, 10.752], [9.82, 3.483, 7.618], [8.095, 0.631, 12.295], [0.684, 6.24, 7.806], [6.57, 9.237, 11.373], [0.181, 1.954, 5.584], [3.672, 9.9, 7.888], [0.032, 7.382, 10.089], [10.15, 7.222, 5.607], [4.487, 3.85, 9.504], [7.643, 7.976, 5.685], [10.343, 6.079, 9.156], [6.54, 6.491, 7.483], [8.519, 3.264, 5.316], [4.201, 9.817, 10.508], [8.905, 6.126, 13.418], [5.299, 6.483, 8.495], [2.772, 0.63, 7.286], [7.005, 2.57, 13.819], [8.091, 9.742, 11.494], [7.267, 3.893, 7.538], [9.726, 9.904, 8.756], [8.094, 1.355, 13.756], [4.418, 3.445, 7.987], [9.18, 8.419, 6.112], [9.658, 9.838, 5.436], [4.358, 3.107, 6.416], [4.987, 6.878, 5.404], [2.139, 1.494, 8.514], [-0.2, 5.276, 13.433], [1.559, 10.446, 6.444], [3.258, 7.45, 14.791], [0.732, 6.16, 6.176], [6.57, 6.749, 5.895], [5.17, 7.972, 9.079], [3.713, 6.039, 6.067], [9.44, 8.628, 7.731], [3.912, 6.239, 7.671], [5.251, 2.588, 10.222], [3.885, 8.948, 9.198], [1.764, 3.551, 16.618], [8.556, 4.02, 8.493], [9.779, 0.637, 7.68], [1.021, 10.337, 14.649], [4.349, 3.333, 12.406], [2.232, 6.563, 5.674], [0.61, 2.366, 10.513], [5.265, 5.288, 9.629], [8.854, 8.598, 12.37], [8.73, 3.358, 9.989], [8.718, 7.712, 13.75], [7.074, 5.351, 5.245], [8.817, 5.601, 8.816], [10.146, 4.09, 12.308], [9.993, 3.36, 6.007], [0.439, 4.86, 10.013], [7.648, 10.86, 14.96], [3.708, 4.437, 5.719], [0.671, 9.794, 9.468], [3.584, 1.677, 6.328], [0.129, 4.501, 14.83], [7.146, 3.866, 5.913], [2.902, 3.734, 9.912], [2.572, 8.058, 9.536], [8.66, 9.958, 9.977], [1.201, 8.494, 10.284], [5.812, 2.971, 5.683], [8.798, 3.711, 16.718], [0.164, 7.184, 22.279], [7.168, 7.184, 22.272], [3.667, 0.565, 20.802], [5.416, 3.229, 21.902], [7.167, 0.567, 20.803], [5.417, 4.7, 20.51], [8.919, 7.228, 20.317], [8.916, 3.229, 21.909], [5.254, 8.813, 16.355], [3.643, 10.087, 17.07], [7.132, 3.383, 18.543], [0.264, 10.08, 16.893], [5.418, 7.228, 20.316], [8.918, 4.7, 20.518], [0.045, 4.878, 16.951], [1.454, 8.835, 11.841], [3.664, 6.087, 18.618], [6.996, 10.037, 16.637], [7.167, 5.815, 20.799], [7.163, 4.377, 22.33], [0.13, 6.132, 18.659], [0.167, 5.817, 20.805], [3.456, 4.845, 16.929], [0.211, 8.631, 18.412], [7.022, 8.611, 18.263], [7.193, 4.85, 17.148], [1.863, 2.252, 18.252], [1.811, 6.079, 16.758], [3.67, 3.322, 18.295], [1.914, 1.98, 20.32], [1.916, 9.953, 20.518], [9.008, 2.234, 18.131], [0.14, 3.435, 18.492], [2.943, 2.164, 14.394], [0.165, 0.567, 20.805], [5.419, 1.977, 20.319], [5.372, 7.481, 18.217], [1.913, 7.231, 20.321], [4.585, 8.71, 12.981], [3.667, 5.816, 20.801], [6.065, 5.327, 13.987], [3.668, 7.182, 22.275], [3.68, 8.636, 18.47], [8.916, 9.951, 20.513], [3.668, 4.374, 22.328], [3.706, 0.817, 18.702], [5.418, 9.949, 20.512], [5.446, 2.213, 18.159], [7.293, 0.86, 18.267], [7.097, 6.112, 18.705], [0.166, 1.934, 22.28], [10.02, 1.462, 16.439], [8.896, 7.646, 18.205], [1.917, 3.229, 21.905], [0.188, 0.798, 18.685], [7.165, 9.626, 22.33], [0.164, 9.627, 22.33], [1.961, 8.861, 16.597], [5.449, 6.167, 16.648], [1.874, 7.473, 18.211], [1.916, 8.479, 21.906], [3.667, 9.624, 22.329], [0.167, 4.377, 22.332], [0.996, 6.375, 13.197], [7.167, 1.934, 22.279], [5.252, 0.861, 16.632], [3.666, 1.932, 22.274], [1.917, 4.702, 20.516], [8.916, 1.98, 20.323], [5.417, 8.478, 21.902], [8.916, 8.478, 21.903], [10.021, 8.118, 14.65], [8.834, 6.232, 16.774], [3.754, 4.817, 14.956], [8.905, 9.291, 16.852], [1.005, 2.078, 14.773], [9.634, 1.88, 13.864], [5.126, 0.79, 12.338], [5.248, 7.147, 14.511], [2.94, 1.49, 11.095], [5.555, 3.604, 16.547], [5.102, 3.371, 14.311], [1.496, 8.327, 13.905], [7.281, 7.951, 14.481], [2.071, 0.912, 16.754]]}, "run_times": ["melt and quench of 2 cells with the learned potential PET-MAD, 64 runs (158 atoms): 2,570 to 5,644 s each on 4 vCPUs (AMD EPYC, Intel Xeon).", "r²SCAN relaxation, 128 runs (158 atoms): 248 to 4,506 s each on 16 vCPUs (AMD EPYC, Intel Xeon).", "HSE06 single point, 4 runs (158 atoms): 393 to 903 s each on 16 vCPUs (AMD EPYC, Intel Xeon)."]}